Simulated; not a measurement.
{"formula": "Gd2Sn2O7", "space_group": "Fd-3m", "property": "vacancy", "of": {"defect": "O vacancy", "site": ["O", "48f", 0.4144, 0.125, 0.125], "charge": 0}, "method": {"name": "r²SCAN supercell, relaxed in a fixed cell", "program": "dft", "known_error": "In 25 pure metals the vacancy's energy was 0.3 eV from the measured one on average and up to 1.1 eV off, and O's in twelve oxides 0.8 eV and up to 1.9; no alloy or metallic compound was checked, and of magnetic compounds only two oxides, whose O vacancies were 0.3 and 0.9 eV too high."}, "notes": ["It is in an antiferromagnetic supercell of 88 atoms that repeats every 10.5 Å.", "In the compound the chemical potential of O is at most its element's, and wherever it is lower, the vacancy costs less by as much.", "Only the neutral defect was calculated, though in a crystal with a gap a charged one may cost less.", "An element's sites are numbered in the order in which the structure lists them.", "The values leave out spin–orbit coupling.", "The remaining notes are on the crystal's structure and ground state.", "The gap in r²SCAN is typically 20 to 30% too narrow, by our tests.", "r²SCAN can choose the wrong magnetic order, or give one to a crystal that really has none."], "structure": {"origin_choice": 2, "cell": {"a": 10.478}, "sites": [["Gd", "16c", 0, 0, 0], ["Sn", "16d", 0.5, 0.5, 0.5], ["O", "8a", 0.125, 0.125, 0.125], ["O", "48f", 0.4144, 0.125, 0.125]], "relaxed_in": "r²SCAN", "starting_structure": "a calculated one from the Materials Project"}, "values": {"formation_energy_with_its_atom_put_in_its_element_eV": 4.38, "the_same_with_no_atom_moved_eV": 5.24, "element_as": "O₂ molecules", "change_of_net_moment_muB": 0.0}, "ground_state": {"method": "r²SCAN", "program": "dft", "energy_above_hull_meV_per_atom": 0, "magnetic_order": "antiferromagnetic"}, "notes_on_the_results": {"notes": ["Of the sites that DFT relaxed, the cheapest is O2.", "Relaxing moves the nearest atoms: 2 Sn by 0.20 Å inwards on average. The only distance that shortens by 0.4 Å or more, to under 3.6 Å, is Sn–Sn, from 3.70 to 3.22 Å.", "The crystal's gap in r²SCAN is 3.61 eV, and the vacancy leaves 2.0 electrons in it, about 1.3 eV above the valence band.", "A learned potential (PET-OMat) gave DFT its first guesses. It also pushed the atoms around this vacancy to look for other minima, and the lowest that it reached in that way led DFT to the same energy as another starting structure. Also relaxed: another O2, at the same energy (its largest move is Sn's 0.24 Å, its shortest new contact is Sn–Sn at 3.23 Å and its highest filled level lies about 1.3 eV above the valence band). A further site was relaxed only with that potential, which puts O1 higher, though it can misrank them."]}, "run_times": {"this_property": ["The learned potential PET-OMat, relaxations of a supercell with a vacancy (87 atoms, 3 defect positions): 54 s on 16 vCPUs (AMD EPYC).", "r²SCAN relaxation in a fixed cell, 5 runs (4 k-points, spin-polarised): from 43 s (88 atoms, 5 steps) to 69 s (87 atoms, 5 steps) on 16 vCPUs (AMD EPYC), summing to 4.8 min.", "r²SCAN single point, 5 runs (spin-polarised): from 12 s (22 atoms, 108 k-points) to 3.0 min (87 atoms, 3×3×3 k-mesh) on 16 vCPUs (AMD EPYC), summing to 6.3 min.", "r²SCAN single point (22 atoms, 16 k-points, spin-polarised): 13 s on 4 vCPUs (AMD EPYC).", "Together these used 3.2 vCPU-hours.", "Its runs, timed or not, include those on the perfect crystal, but not any shared ones behind its element's energy."]}}